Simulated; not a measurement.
{"formula": "Ag2ZnMnO4", "space_group": "P2/m", "property": "surface energy and band edges", "of": {"face": "(0 1 0)", "terminations": ["AgZnO2, with AgMnO2 at 1.48 Å beneath it as cut", "AgMnO2, with AgZnO2 at 1.48 Å beneath it as cut"]}, "method": {"name": "r²SCAN+U (U = 1.7 eV on Mn) on a slab, with HSE06 for the band edges that are marked so", "program": "dft"}, "notes": ["The cut breaks 6.2 Mn–O (1.94 Å) and 6.2 Zn–O (2.05 Å) bonds per nm², besides 12.3 Ag–Ag (2.96 to 3.03 Å) contacts, for the two new faces together.", "The slab's two sides differ, so its energy and stress are their means, and any pair of numbers is in the order of the terminations.", "With a U, the d or f electrons at a face may have several states, and no other was sought.", "The slab is bare and stoichiometric. A learned potential (PET-OMat) chose its cut and starting positions, from which r²SCAN+U relaxed it, with its middle held.", "The remaining notes are on the crystal's structure and ground state.", "In our tests on oxides, the gap in r²SCAN with a U missed measured ones by 0.5 eV on average, and was about as often too wide as too narrow.", "r²SCAN+U can choose the wrong magnetic order, or give one to a crystal that really has none."], "caution": "Some of these results are doubtful; see the notes after them.", "structure": {"cell": {"a": 5.283, "b": 2.961, "c": 6.43, "beta": 106.79}, "sites": [["Ag", "1a", 0, 0, 0], ["Ag", "1e", 0.5, 0.5, 0], ["Zn", "1f", 0, 0.5, 0.5], ["Mn", "1g", 0.5, 0, 0.5], ["O", "2m", 0.136, 0, 0.3385], ["O", "2n", 0.4173, 0.5, 0.6634]], "relaxed_in": "r²SCAN+U (U = 1.7 eV on Mn)", "starting_structure": "a calculated one, made by putting other elements into a structure from the Materials Project or the Crystallography Open Database and relaxing it with the learned potential PET-OMat", "slab": {"atoms": 96, "thickness_A": 17.8, "surface_cell": {"a": 7.04, "b": 9.43, "gamma": 78.3}}}, "values": {"mean_surface_energy_J_per_m2": null, "ionisation_energy_eV": null, "electron_affinity_eV": null}, "ground_state": {"method": "r²SCAN+U", "program": "dft", "energy_above_hull_meV_per_atom": 0, "magnetic_order": "antiferromagnetic"}, "notes_on_the_results": {"notes": ["The slab, or the cell that it's set against, may not have kept the crystal's state of spins and orbitals, since the slab has under a quarter of that cell's gap. So its figures are unreliable, and none is given as a value."], "on_the_method": {"known_error": "None applies, since it gives no value."}}, "run_times": {"this_property": ["The learned potential PET-OMat, first guess at the structure, which DFT may not use (16 atoms): 10 s on 4 vCPUs (Intel Xeon).", "The learned potential PET-OMat, screening and relaxations of candidate slabs, 5 runs: from 37 s (at most 96 atoms, 1 face) to 3.5 min (at most 179 atoms, 1 face) on 16 vCPUs, summing to 12 min.", "r²SCAN+U relaxation in a fixed cell, 8 runs (spin-polarised, cell with vacuum): from 97 s (80 atoms, 8 k-points, 8 steps) to 5.8 min (96 atoms, 24 k-points, 5 steps) on 16 vCPUs (AMD EPYC), summing to 25 min.", "r²SCAN+U single point, 21 runs (spin-polarised): from 14 s (16 atoms, 150 k-points) to 8.4 min (96 atoms, 48 k-points, cell with vacuum) on 16 vCPUs, summing to 58 min.", "r²SCAN+U single point (16 atoms, 168 k-points, spin-polarised): 48 s on 4 vCPUs (AMD EPYC 9R45).", "r²SCAN+U single point with band energies, 2 runs (spin-polarised): 12 s (16 atoms, 120 k-points, bands at 1 k-point) and 6.1 min (128 atoms, 12 k-points, bands at 17 k-points, cell with vacuum) on 16 vCPUs (AMD EPYC).", "r²SCAN+U single point with band energies (16 atoms, 36 k-points, bands at 1 k-point, spin-polarised): 26 s on 4 vCPUs (Intel Xeon).", "HSE06 single point with band energies (16 atoms, 36 k-points, bands at 7 k-points, spin-polarised): 38 s on 16 vCPUs (AMD EPYC).", "HSE06 single point, 3 runs (spin-polarised, cell with vacuum): from 8.4 min (64 atoms, 9 k-points) to 18 min (48 atoms, 14 k-points) on 16 vCPUs, summing to 43 min.", "Together these used 39 vCPU-hours.", "These runs were for 4 cuts of its faces together."]}}